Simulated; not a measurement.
{"formula": "C26H30Cl2F2N4O2Pd", "space_group": "P-1", "property": "refractive index and optical absorption", "method": {"name": "r²SCAN+rVV10 by independent particles, moved to HSE06's gap, without excitons, local fields, phonons or spin–orbit coupling", "program": "dft", "known_error": "In our tests on three crystals of molecules or rare-gas atoms the refractive index was 6 to 9% too high, partly because their relaxed cells are denser than the measured ones."}, "notes": ["If this gap lies between the filled and the empty d levels of Pd, excitations within that shell can absorb light far below it.", "The onsets rest on HSE06's gap, which is too narrow in such crystals, and leave out excitons, which lower a real edge and so take back much of that error, or reverse it. In our two tests, that gap lay 0.3 and 0.4 eV above the measured edge of absorption.", "Coordinates of k are in the reciprocal axes of the conventional cell.", "The remaining notes are on the crystal's structure and ground state.", "In a crystal of molecules, the gap in r²SCAN+rVV10 was typically 35 to 45% narrower than by G₀W₀ in our tests."], "values": {"refractive_index_at_long_wavelengths": 1.77, "electronic_permittivity": 3.12, "refractive_index_at_589_nm": 1.81, "refractive_index_at_589_nm_by_polarisation": {"at 21° from a": 1.65, "at 53° from b": 1.85, "at 22° from c": 1.92}, "birefringence_at_long_wavelengths": 0.236, "birefringence_at_589_nm": 0.27, "abbe_number": 24, "onset_of_direct_absorption_at_1_per_μm_eV": 3.94, "onset_above_band_gap_eV": 0.04, "onset_of_direct_absorption_at_10_per_μm_eV": 4.47, "direct_absorption_at_589_nm_per_μm": 0, "efficiency_of_an_ideal_solar_cell_0.5_μm_thick_by_direct_absorption_percent": 0.1}, "structure": {"cell": {"a": 7.058, "b": 9.301, "c": 10.74, "alpha": 107.43, "beta": 103.42, "gamma": 102.59}, "sites": [["N", "2i", 0.2221, 0.201, 0.1375], ["N", "2i", 0.2627, 0.1148, 0.32], ["H", "2i", 0.0469, 0.3929, 0.6442], ["H", "2i", 0.0354, 0.4002, 0.0569], ["H", "2i", 0.1119, 0.8174, 0.2825], ["H", "2i", 0.2005, 0.5049, 0.2288], ["H", "2i", 0.1661, 0.2271, 0.8825], ["H", "2i", 0.2374, 0.9135, 0.7792], ["H", "2i", 0.1574, 0.0114, 0.2521], ["H", "2i", 0.2621, 0.5553, 0.0938], ["H", "2i", 0.3894, 0.1323, 0.7055], ["H", "2i", 0.3645, 0.6484, 0.8263], ["H", "2i", 0.4034, 0.375, 0.9329], ["H", "2i", 0.377, 0.6383, 0.5975], ["H", "2i", 0.399, 0.1874, 0.9424], ["H", "2i", 0.4098, 0.4623, 0.7643], ["H", "2i", 0.4428, 0.4648, 0.3965], ["Pd", "1a", 0, 0, 0], ["C", "2i", 0.0459, 0.7234, 0.4306], ["C", "2i", 0.0821, 0.7544, 0.5698], ["C", "2i", 0.1336, 0.8441, 0.3914], ["C", "2i", 0.1947, 0.4565, 0.1214], ["C", "2i", 0.2082, 0.8978, 0.6714], ["C", "2i", 0.252, 0.9935, 0.4902], ["C", "2i", 0.292, 0.0174, 0.6299], ["C", "2i", 0.3188, 0.2234, 0.263], ["C", "2i", 0.3158, 0.3384, 0.1021], ["C", "2i", 0.3212, 0.2776, 0.9558], ["C", "2i", 0.3359, 0.1331, 0.457], ["C", "2i", 0.47, 0.5893, 0.7893], ["C", "2i", 0.4929, 0.374, 0.3339], ["O", "2i", 0.4546, 0.2576, 0.5448], ["Cl", "2i", 0.2411, 0.869, 0.0263], ["F", "2i", -0.0076, 0.6392, 0.6086]], "relaxed_in": "r²SCAN+rVV10", "starting_structure": "a measured one from the Crystallography Open Database"}, "ground_state": {"method": "r²SCAN+rVV10", "program": "dft", "energy_above_hull_meV_per_atom": 197, "magnetic_order": "none"}, "notes_on_the_results": {"notes": ["Every transition is moved up by 1.13 eV, which makes the least direct gap 3.92 eV, as in HSE06. That is also its band gap, to within 0.02 eV.", "The transition across r²SCAN+rVV10's least direct gap, at the zone-boundary point k = (−0.5, 0.5, 0.5), is forbidden or nearly so: its Kane energy 2|p|²/m is under 0.01 eV. The first transition at that point whose mean Kane energy is 1 eV or more lies 1.38 eV higher.", "Some polarisation reaches 1 per μm at 3.93 eV, and at 4.45 eV all of them do, a spread of 0.52 eV. The first polarisation lies at 18° from c and the last at 25° from a, 89° apart.", "Up to 11 eV, the mean ε₂, smoothed by 0.1 eV, has peaks of 3.3 at 6.0 eV, 3.5 at 6.3 eV and 1.0 at 8.4 eV.", "The remaining notes are on the crystal's structure and ground state.", "Its volume ends 5% smaller than in the measured structure from which it began. The calculation leaves out thermal and zero-point expansion."]}, "run_times": {"this_property": ["HSE06 single point with band energies (67 atoms, 20 k-points, bands at 6 k-points): 82 s on 32 vCPUs (Intel Xeon).", "r²SCAN+rVV10 single point with independent-particle optics (67 atoms, 36 k-points, 266 bands, k·p interpolation between the k-points): 83 s on 16 vCPUs (Intel Xeon).", "r²SCAN+rVV10 single point with independent-particle optics (67 atoms, 36 k-points, 1 k-point for the optics, 97 empty bands): 42 s on 16 vCPUs (AMD EPYC).", "Together these used 77 vCPU-minutes."]}}